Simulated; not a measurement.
{"formula": "CaAuInGa", "space_group": "C2/m", "property": "orbital make-up of the electronic states", "method": {"name": "r²SCAN, with Löwdin's projections of the states", "program": "our DFT code", "known_error": "In our tests on 61 crystals, our DFT code and VASP agreed within 0.05 eV on a centre and 1 point on a share nine times in ten, but another choice of orbitals often changes a share by 10 to 60% of itself, and typically moves a centre by 0.1 eV, or by 0.3 for an early metal's d and 0.7 for a metal's p."}, "notes": ["Our DFT code projects the states on free atoms' orbitals, made orthogonal by Löwdin's method, and our own script averages over energy, so counts and shares are approximate.", "A shell's centre is the mean energy of the middle 80% of its filled states, over all its element's atoms, and its marks are the means around their 10% and 90% points. Its count includes its share of the bonds, so a formally empty shell has one too.", "Energies are from the Fermi level, and states are counted down to −12 eV, or −17 for In 5s, In 5p, Ga 4s and Ga 4p. A shell may have gaps between its marks, so its centre is a mean and needn't be a level. Weight in a distant band can pull a mark far out, and the centre too.", "Densities of states are of both spins, and are converged to about 5%, except beside narrow peaks and in dips. Those at the Fermi level are averaged over about 0.1 eV, so beside a steep edge they take in its tail.", "The rest of the states lies in shells that aren't named, such as most elements' outer s, or in no orbital, as between the atoms. Most metals' empty p shells aren't projected on, so their neighbours' counts and shares take in part of that weight.", "The empty d shell of Ca is projected on for the shares, and not for the counts.", "The d shell of Ca is wide enough to take in part of the neighbours' states, so its weight at the Fermi level can be too high.", "These states are calculated without spin–orbit coupling, which would split Au 5d and In 5p."], "structure": {"cell": {"a": 10.551, "b": 4.522, "c": 7.245, "beta": 92.28}, "sites": [["Ca", "4i", 0.0825, 0, 0.2734], ["Au", "4i", 0.2064, 0, 0.718], ["In", "4i", 0.3624, 0, 0.0521], ["Ga", "4i", 0.3763, 0, 0.4454]], "relaxed_in": "r²SCAN", "starting_structure": "a calculated one from the Open Quantum Materials Database"}, "values": {"filled_shells": {"Au 5d": {"electrons_per_atom": 9.6, "centre_eV": -5.15, "lower_mark_eV": -6.1, "upper_mark_eV": -4.0}, "In 5s": {"electrons_per_atom": 1.3, "centre_eV": -5.77, "lower_mark_eV": -8.7, "upper_mark_eV": -1.8}, "In 5p": {"electrons_per_atom": 2.5, "centre_eV": -2.96, "lower_mark_eV": -7.1, "upper_mark_eV": -0.6}, "Ga 4s": {"electrons_per_atom": 1.3, "centre_eV": -6.45, "lower_mark_eV": -9.0, "upper_mark_eV": -1.9}, "Ga 4p": {"electrons_per_atom": 2.6, "centre_eV": -2.93, "lower_mark_eV": -6.9, "upper_mark_eV": -0.5}}, "states_at_the_fermi_level_per_eV_per_atom": 0.28, "mean_states_per_eV_per_atom_in_ranges_from_the_fermi_level": {"−1.5 to 0 eV": 0.43, "−0.3 to 0 eV": 0.33, "0 to 0.3 eV": 0.26, "0 to 1.5 eV": 0.3}, "shares_at_the_fermi_level_percent": {"Ga 4p": 28, "Ca 3d": 26, "In 5p": 22, "Au 5d": 5, "In 5s": 4, "Ga 4s": 4, "the rest": 10}, "states_at_the_fermi_level_per_eV_per_atom_of_its_element": {"Ca 3d": 0.29, "Au 5d": 0.061, "In 5s": 0.046, "In 5p": 0.25, "Ga 4s": 0.045, "Ga 4p": 0.31}}, "ground_state": {"method": "r²SCAN", "program": "our DFT code", "energy_above_hull_meV_per_atom": 1, "magnetic_order": "none"}, "notes_on_the_results": {"notes": ["Within 1.5 eV of the Fermi level the density of states, per eV and atom and averaged over about 0.1 eV, is highest (0.54) at −1.20 eV. It stays above half of that from −1.83 to +0.08 eV, which reaches beyond those 1.5 eV. Within 1.5 eV of the Fermi level it is lowest (0.24) at +0.45 eV."]}, "run_times": {"this_property": ["Our DFT code, r²SCAN single point with density of states, 2 runs (8 atoms, 405 k-points, 2,304-point k-mesh for the density of states): 30 to 39 s each on 16 vCPUs (AMD EPYC).", "Of these, the runs added for the analysis of the shells (methods run: r²SCAN) used 8.0 vCPU-minutes.", "Of these, the runs added for the analysis of the Fermi level (methods run: r²SCAN) used 10 vCPU-minutes.", "A calculation may also rest on runs that weren't added for it."]}}